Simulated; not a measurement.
{"formula": "Nb4Ru5Al", "space_group": "P4/mmm", "property": "Mössbauer parameters", "of": {"nucleus": "99Ru"}, "method": {"name": "r²SCAN", "program": "dft", "known_error": "In our tests its isomer shifts missed 11 measured ones by 0.06 mm/s on average, of a range of 1.9."}, "notes": ["The parameters are for atoms at rest. Velocities are for the γ ray of 89.4 keV. The coupling is eQVzz, for the excited level's tabulated quadrupole moment Q of +231 mb (Stone, IAEA, INDC(NDS)-0833, 2021). A site's number counts its element's sites in the structure's order.", "The hyperfine field rests on the calculated magnetic order, leaves out its orbital and dipolar parts, which can be as large, and isn't given as a value. In our tests on two oxides, with parallel spins, it was 0.9 and 2.9 times the measured one.", "The isomer shift is against Ru metal, from the density at the nucleus by a straight line that is fitted to the measured shifts of 11 sites. Four of those are complex ions, which we calculated in salts of our own choice. We haven't compared this nucleus's calculated couplings with measured ones.", "The gradients are those of the magnetic state, whose order, uneven filling of the orbitals or slight distortion can give a site a gradient or an asymmetry that the structure's symmetry forbids."], "caution": "The crystal's structure or ground state is in some doubt; see the notes after the results.", "values": {"sites": {"Ru1": {"isomer_shift_mm_per_s": 0.03, "quadrupole_coupling_mm_per_s": 0.26, "Vzz_1e21_V_per_m2": 3.35, "asymmetry": 0, "Vzz_axis": "along c", "contact_hyperfine_field_T": null}, "Ru2": {"isomer_shift_mm_per_s": 0.04, "quadrupole_coupling_mm_per_s": 0.02, "Vzz_1e21_V_per_m2": 0.27, "asymmetry": 0, "Vzz_axis": "along c", "contact_hyperfine_field_T": null}, "Ru3": {"isomer_shift_mm_per_s": -0.2, "quadrupole_coupling_mm_per_s": -0.21, "Vzz_1e21_V_per_m2": -2.71, "asymmetry": 0, "Vzz_axis": "along c", "contact_hyperfine_field_T": null}}, "mean_isomer_shift_mm_per_s": -0.06}, "structure": {"cell": {"a": 3.083, "c": 16.118}, "sites": [["Nb", "2g", 0, 0, 0.1042], ["Nb", "2g", 0, 0, 0.3103], ["Ru", "1c", 0.5, 0.5, 0], ["Ru", "2h", 0.5, 0.5, 0.2121], ["Ru", "2h", 0.5, 0.5, 0.407], ["Al", "1b", 0, 0, 0.5]], "relaxed_in": "r²SCAN", "starting_structure": "a calculated one from the Alexandria database"}, "ground_state": {"method": "r²SCAN", "program": "dft", "energy_above_hull_meV_per_atom": 90, "magnetic_order": "ferromagnetic", "kind_of_order_is_decided_in_this_method": false}, "notes_on_the_results": {"notes": ["At Ru1 the calculation gives a contact hyperfine field of −0.4 T, counted as positive along the crystal's net spin moment.", "At Ru2 the calculation gives a contact hyperfine field of +0.1 T, counted as positive along the crystal's net spin moment.", "At Ru3 the calculation gives a contact hyperfine field of +5.2 T, counted as positive along the crystal's net spin moment.", "By Löwdin's projections, Ru1's d orbitals hold 7.30 electrons, and dxy + dx²−y² − (dxz + dyz)/2 − dz² is −0.04, with z along the axis of Vzz; Ru2's d orbitals hold 7.29 electrons, and dxy + dx²−y² − (dxz + dyz)/2 − dz² is −0.02, with z along the axis of Vzz; Ru3's d orbitals hold 7.44 electrons, and dxy + dx²−y² − (dxz + dyz)/2 − dz² is −0.05, with z along the axis of Vzz. These counts move charge from anions to cations, so they compare only between sites with like neighbours, and to about 0.03 electron. A positive imbalance makes Vzz more positive, but uneven p orbitals, which aren't counted, often outweigh it.", "The remaining notes are on the crystal's structure and ground state.", "The magnetic order is undecided, since the lowest states are too close to rank with confidence. DFT often gives a metal weak moments that the real one lacks, so this one's may not be real.", "The ground state leaves out spin–orbit coupling, which is strong on Ru, and can change or remove the moments, and with them the order and any gap."]}, "run_times": {"this_property": ["r²SCAN single point with electric field gradients, 2 runs (10 atoms, spin-polarised): 57 s (1,350 k-points) and 85 s (2,646 k-points) on 16 vCPUs (AMD EPYC).", "r²SCAN single point (10 atoms, 576 k-points, spin-polarised): 88 s on 4 vCPUs (AMD EPYC).", "Together these used 44 vCPU-minutes."]}}